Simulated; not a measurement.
{"formula": "Dy2O3", "space_group": "Ia-3", "property": "relaxed structure and ground state", "method": {"name": "vdW-DF-cx", "program": "VASP 6.6.1", "in_general": "The crystal is relaxed with density functional theory in VASP, a plane-wave PAW code, using vdW-DF-cx, a nonlocal van der Waals functional, with spin. DFT starts from a learned potential's guess (PET-MAD or PET-OMat) where that lies near the starting structure, and from the starting structure too where the guess goes far. A few collinear magnetic orders are tried wherever a moment survives, and the relaxation keeps the starting symmetry unless such an order lowers it. All this is at 0 K, for perfectly ordered crystals, without zero-point energy, spin–orbit coupling or a Hubbard U. VASP gives the energies, forces and stresses, and our own optimiser moves the atoms and the cell, with the stress corrected for the finite cutoff.", "caveats": ["Holding 4f in the core can leave false steps in formation energy against La and Lu, which keep it in the valence. We haven't measured them in vdW-DF-cx. A frozen 4f shell overstates the lanthanides' contraction. In our r²SCAN tests against measured cells, insulators' volumes were typically 2% too large with Pr or Nd and 1 to 2% too small with Dy to Tm, against 0.5% too large with Y, La or Lu.", "Our PAW files hold the 4f electrons of Dy in the core, as those of a trivalent ion, so its 4f moments and levels are left out unless a method treats that shell by name."]}, "notes": ["Dy is calculated as trivalent, with its 4f electrons held in the core, so their moment and levels are left out.", "Holding 4f in the core can leave false steps in formation energy against La and Lu, which keep it in the valence. We haven't measured them in vdW-DF-cx. A frozen 4f shell overstates the lanthanides' contraction. In our r²SCAN tests against measured cells, insulators' volumes were typically 2% too large with Pr or Nd and 1 to 2% too small with Dy to Tm, against 0.5% too large with Y, La or Lu."], "values": {"volume_Å3_per_atom": 14.78, "density_g_per_cm3": 8.38, "formation_energy_eV_per_atom": -3.713, "band_gap_eV": 3.96, "least_direct_gap_eV": 3.99, "magnetic_order_without_4f_moments": "none"}, "structure": {"cell": {"a": 10.574}, "sites": [["Dy", "8a", 0, 0, 0], ["Dy", "24d", 0.2827, 0, 0.25], ["O", "48e", 0.0984, 0.1412, 0.6295]], "relaxed_in": "vdW-DF-cx", "starting_structure": "a calculated one from the Materials Project", "before_relaxation": {"space_group": "Ia-3", "cell": {"a": 10.665}, "sites": [["Dy", "8a", 0, 0, 0], ["Dy", "24d", 0.2821, 0, 0.25], ["O", "48e", 0.0989, 0.1411, 0.6293]]}}, "notes_on_the_results": {"notes": ["Relaxed Dy₂O₃: space group Ia-3, 40 atoms in the primitive cell, 14.78 Å³ per atom, 8.38 g/cm³", "Neighbours: Dy1 has 6 O at 2.28 Å [DyO₆ octahedron, angles 80 to 100°]. Dy2 has 6 O (2 at 2.24, 2 at 2.26 and 2 at 2.33 Å). O has 4 Dy at 2.24 to 2.33 Å. The shortest Dy–Dy distance is 3.50 Å.", "Formation energy: −3.713 eV per atom, from hcp Dy (space group P6_3/mmc) and O₂ molecules.", "Magnetism: no moments survive from a start with parallel spins. Dy's 4f moment is left out, since its 4f electrons are held in the core.", "Band gap (vdW-DF-cx): 3.96 eV, indirect, from a point near k = (0.5, 0, 0) to Γ. At their nearest, the two edges' k-points lie 0.30 Å⁻¹ apart. The least direct gap is 3.99 eV, at Γ. Here k is in the reciprocal axes of the conventional cell."]}, "run_times": {"this_calculation": ["The learned potential PET-OMat, first guess at the structure, which DFT may not use (40 atoms): 10 s on 4 vCPUs (Intel Xeon).", "VASP, vdW-DF-cx single point, 2 runs (40 atoms): 2.2 min (2×2×2 k-mesh, spin-polarised, light settings) and 2.3 min (32 k-points) on 32 vCPUs (Intel Xeon).", "The learned potential PET-OMat, finite-difference Hessian to precondition DFT's relaxation (40 atoms): 8 s on 4 vCPUs (Intel Xeon).", "VASP, vdW-DF-cx relaxation (40 atoms, 2×2×2 k-mesh, 3 steps): 3.5 min on 32 vCPUs (Intel Xeon).", "VASP, vdW-DF-cx single point with band energies (40 atoms, 3×3×3 k-mesh, bands at 38 k-points): 5.3 min on 32 vCPUs (Intel Xeon).", "Together these used 7.1 vCPU-hours."]}}